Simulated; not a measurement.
{"formula": "GaAlO3", "space_group": "R32", "property": "lattice thermal conductivity", "of": {"temperature_K": 300}, "method": {"name": "the phonons' Boltzmann equation with three-phonon, four-phonon and isotope scattering, and wave-like tunnelling between branches, on forces from r²SCAN", "program": "The DFT code, phono3py 4.13 and FourPhonon 1.3, with our own scripts for the force constants", "known_error": "In our test of r²SCAN near 300 K on 44 crystals that are bonded in three dimensions, it lay typically 13% above single crystals' measured values and 50% above polycrystals', and one in ten was off by a factor of 2."}, "notes": ["The conductivity is the ordered model's. Scattering by disorder is left out, so the disordered alloy's may be several times lower, above all where it mixes unlike masses.", "The conductivity is a mean over directions, for the perfect lattice as it is at 0 K, whether or not that survives to this temperature.", "The force constants were fitted to the forces in 142 randomly displaced supercells, with Born charges found by perturbation theory with r²SCAN.", "The strongest bonds set the cubic forces' share, which says little of a loosely held atom.", "The carriers' medians are weighted by the heat that each mode carries, and that of the free path needn't be the product of the other two. These medians follow whichever modes still carry the heat, so more scattering can raise them.", "Branches are counted from the lowest at each wavevector.", "The phonons' mesh has 1,089 wavevectors, and a listed mode's share of the heat is that of all its equivalent wavevectors together. The modes nearest Γ also stand for the longer waves that the mesh misses, so their shares, and those of the lowest frequencies, depend on the mesh.", "Tunnelling between branches is in the conductivity, and is left out of the shares of the heat and of the medians. Tunnelling isn't calculated again for any figure in grains, with one isotope or without four-phonon scattering.", "The grains' walls are taken to scatter every phonon.", "Wavevectors q are in the reciprocal axes of the conventional cell.", "The remaining notes are on the crystal's structure and ground state.", "The gap in r²SCAN is typically 20 to 30% too narrow, by our tests."], "structure": {"cell": {"a": 4.876, "c": 13.212}, "sites": [["Ga", "6c", 0, 0, 0.1043], ["Al", "6c", 0, 0, 0.3971], ["O", "9d", 0.3165, 0, 0], ["O", "9e", 0.7055, 0, 0.5]], "relaxed_in": "r²SCAN", "starting_structure": "an ordered model of a disordered alloy, made by putting other elements into a structure from the Materials Project or the Crystallography Open Database and relaxing it with the learned potential PET-OMat"}, "values": {"conductivity_W_per_m_K": 15, "conductivity_by_axis_W_per_m_K": {"a": 14, "b": 14, "c": 16}, "isotopically_pure_conductivity_W_per_m_K": 15, "conductivity_in_100_nm_grains_W_per_m_K": 8.4, "lattice_thermal_diffusivity_mm2_per_s": 4.7, "isochoric_heat_capacity_MJ_per_m3_K": 3.15, "heat_carriers": {"median_free_path_nm": 64, "median_speed_km_per_s": 4.7, "median_lifetime_ps": 13, "percent_of_heat_capacity_that_carries_half_the_heat": 0.55}, "frequency_below_which_heat_is_carried_cm-1": {"50%": 94, "90%": 265}, "percent_of_heat_by_frequency_cm-1": {"0 to 50": 10, "50 to 100": 45, "100 to 150": 22, "150 to 200": 7, "200 to 250": 5, "250 to 300": 3, "300 to 350": 2, "350 to 400": 2, "400 to 450": 2, "over 450": 3}, "percent_of_heat_by_branch": {"1": 17, "2": 35, "3": 32, "4": 2, "5": 2, "6": 2, "7 to 30": 10}, "modes_that_carry_the_most_heat": [{"branch": 3, "at": "q = (1/11, 0, 0)", "equivalent_wavevectors": 6, "frequency_cm-1": 66, "speed_km_per_s": 9.1, "lifetime_ps": 40, "percent_of_heat": 9.3}, {"branch": 3, "at": "q = (0, 0, 1/3)", "equivalent_wavevectors": 2, "frequency_cm-1": 74, "speed_km_per_s": 8.5, "lifetime_ps": 58, "percent_of_heat": 5.3}, {"branch": 2, "at": "q = (1/11, 0, 1/3)", "equivalent_wavevectors": 6, "frequency_cm-1": 59, "speed_km_per_s": 5.2, "lifetime_ps": 66, "percent_of_heat": 5.1}, {"branch": 2, "at": "q = (1/11, 0, 0)", "equivalent_wavevectors": 6, "frequency_cm-1": 36, "speed_km_per_s": 5.1, "lifetime_ps": 58, "percent_of_heat": 4.2}, {"branch": 2, "at": "q = (0, 1/11, 1/3)", "equivalent_wavevectors": 6, "frequency_cm-1": 57, "speed_km_per_s": 5.1, "lifetime_ps": 44, "percent_of_heat": 3.2}, {"branch": 1, "at": "q = (1/11, 0, 0)", "equivalent_wavevectors": 6, "frequency_cm-1": 33, "speed_km_per_s": 4.6, "lifetime_ps": 45, "percent_of_heat": 2.7}, {"branch": 3, "at": "q = (1/11, 0, 1/3)", "equivalent_wavevectors": 6, "frequency_cm-1": 96, "speed_km_per_s": 8.2, "lifetime_ps": 14, "percent_of_heat": 2.6}, {"branch": 2, "at": "q = (1/11, 1/11, 1/3)", "equivalent_wavevectors": 12, "frequency_cm-1": 76, "speed_km_per_s": 4.6, "lifetime_ps": 24, "percent_of_heat": 2.3}], "heat_capacity_weighted_anharmonic_linewidth_percent_of_frequency": 1.3, "cubic_forces_at_classical_thermal_displacements_percent_of_harmonic": 12, "four_phonon_percent_of_heat_carrying_phonons_scattering": 3, "tunnelling_percent_of_conductivity": 3}, "ground_state": {"method": "r²SCAN", "program": "dft", "energy_above_hull_meV_per_atom": 20, "magnetic_order": "none"}, "notes_on_the_results": {"notes": ["The conductivity would be 3% higher without four-phonon scattering, and unchanged in the relaxation-time approximation.", "Our own correction for the longest sound waves, which phono3py's mesh samples poorly, gives 16% of the conductivity.", "A separate calculation of its harmonic spectrum, by frozen waves, found no imaginary mode at its own wavevectors."]}, "run_times": {"this_property": ["Drawing of randomly displaced supercells: 2 s on 4 vCPUs (Intel Xeon).", "r²SCAN single point, 146 runs: from 7 s (30 atoms, 9 k-points) to 24 s (50 atoms, 12 k-points) on 4 vCPUs (AMD EPYC), summing to 37 min.", "r²SCAN DFPT permittivity and Born charges with their ground state (10 atoms, 100 k-points, 100-point k-mesh for the density and further k-points of its own for the field's response): 13 s on 4 vCPUs (AMD EPYC).", "phono3py and FourPhonon, phonon Boltzmann transport with three-phonon scattering and randomly sampled four-phonon processes, after a fit of force constants to given forces (10 atoms, 1,089 three-phonon q-points): 4.7 min on 16 vCPUs (Intel Xeon).", "Together these used 3.7 vCPU-hours."]}}